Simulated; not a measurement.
{"what": "the Al 2p, O 1s and Si 2p XPS lines at a defect", "defect": "a vacancy of O", "place": "1.2 Å into the amorphous Al₂O₃ from interface 1, amorphous Al₂O₃ under amorphous SiO₂", "stack": "amorphous Al₂O₃ on amorphous SiO₂", "series": ["XPS lines: the O vacancy in a stack of amorphous Al₂O₃ on amorphous SiO₂, by its depth at interface 1, amorphous Al₂O₃ under amorphous SiO₂"], "model": "The clean cell has 235 atoms and is 11.0 × 11.0 Å in the plane. It repeats 11 Å of amorphous Al₂O₃ and 13 Å of amorphous SiO₂, with no vacuum. The periodic stack has 11 Å of amorphous Al₂O₃ and 13 Å of amorphous SiO₂, with two abrupt interfaces and no hydrogen. Both glasses were melted and quenched together, with walls to keep their cations from mixing, on the learned potential NEP89, and then annealed on the learned potential PET-MAD, while a restraint kept the layers from polarising along the normal. This one was chosen from 8 that r²SCAN relaxed, by their energies, gaps, built-in fields and odd coordinations. r²SCAN aged it by keeping whichever of 140 local disturbances lowered it, and relaxed its atoms and its period at a fixed area. It is one model of many possible local structures.", "method": "XPS binding energies by ΔSCF in VASP 6.6.1, with plane waves to 420 eV and PAW potentials, in the screened hybrid HSE06, the meta-GGA r²SCAN and the GGA PBEsol, each self-consistent. A binding energy is the total energy with one core electron taken from one atom, less the ground state's, with the atoms held. The valence electrons relax about the hole. The hole is spherical and has no spin, and the other core electrons are frozen, so there are no multiplets, spin–orbit splittings, satellites or widths. The structures were relaxed beforehand in our DFT code's HSE06. The runs have the one k-point (¼, ¼, ¼). The electron leaves the cell, and the hole's periodic images are removed by this study's own solution of Komsa and Pasquarello's model, with the layers' calculated optical permittivities. That leaves a lone hole at its nearest interface, with the thick layer on each side going on for ever, and with any layer of under 8.5 Å between them as it is. No layer has free carriers. The defect has the lowest form that a search found near its site, from starts that were built by rule or proposed by learned potentials. It's named as it was built, and its bonds show what it became. Only a few of the added and near atoms have a hole. Most near ones were picked for a bond to an added atom or for the largest change of their potential in our DFT code, so they aren't typical. Each charge has the spin that a search for lower electronic states found in our DFT code, and keeps it with the hole. Of the charges that stayed at the defect, those given are up to three that HSE06 has lowest as the Fermi level crosses the gap of amorphous Al₂O₃, with the one at its top, and the neutral one of a bare O vacancy. None under −4 was tried, and those over +4 only for some impurities and added protons. The defect's own images are removed by that model too, with static permittivities, and its cell is lined up with the clean stack at the far atoms. The PAW files are Al_GW, O and Si_GW. VASP's warning from BRMIX comes once, as a charged cell's run starts from neutral atoms' densities, and is harmless there. Where mixing didn't settle, a run went on by direct minimisation, and any error from FEXCP is that first try's.", "known_errors": "Against measurements, this study's HSE06 values (r²SCAN's at metals) were off on average by 0.32 eV (28.4%) in 55 shifts of atoms at interfaces or defects (with the right sign in 50 of the 51 of 0.3 eV or more), 0.33 eV (12.1%) in 16 shifts between layers (with the right sign in 16 of the 16 of 0.3 eV or more) and 0.42 eV (42% of a typical shift of 1 eV) in 38 lines counted from another element's or from a metal's Fermi level. Our marks are 25% with nine right signs in ten for each of the first two groups, and 0.5 eV for the third. By those, the first misses. Without GeO₂'s values, whose miss led us to change Ge's PAW file, the first group was 0.29 eV (26.6%) off, and the first misses. 49 more measured values have no calculated one. A measured peak's assignment to a bonding is itself often inferred, and some were measured on another shell, as Ga's and Ge's 3d. Of the shifts in the first two groups, O's 12 were 0.50 eV (32.1%) off; Si's 36 were 0.20 eV (10.8%) off. As a test of the frozen core, HSE06's shifts between gas molecules were set against all-electron ΔSCF in PySCF: Al 2p was, on average over 2 shifts, 0.15 eV (12%) off; O 1s was, on average over 15 shifts, 0.02 eV (1%) off; Si 2p was, on average over 5 shifts, 0.26 eV (12%) too large. In r²SCAN, a cell of twice the area moved six shifts in three clean stacks by up to 0.04 eV (4% of a shift of 1 eV), and a 4 × 4 mesh of k-points by up to 0.01. A shift between two layers includes this model's interface dipole. Its error can only be judged from the band offsets, which have the functional's own error too. Over this study's defects the size checks average 0.02, 0.03 and 0.07 eV at charges 0, ±1 and ±2 (about 9, 3 and 6% of the initial-state changes), though far-reaching forms have none. At ±3 and ±4, where few have one, the correction for the defect's images averages 0.4 eV (25%). No higher charge has one, so those are the least sure. ", "notes": ["With the defect in charge +2, 4 bonds beyond the defect's own atoms have formed or broken, so the changes include a rearrangement of the stack."], "conventions": "A shift is positive where the binding energy is higher, and counts from a layer's mean line in the clean stack: Al 2p and O 1s from that of the amorphous Al₂O₃ and Si 2p from that of the amorphous SiO₂. A mean line is that of the layer's regular inner atoms, with their mean initial state and the mean screening of up to three of them. A shift's initial-state part is that of the core's Kohn–Sham level in the ground state, and its final-state part is the rest, which comes from how the hole is screened. Each binding energy is calculated as a difference from the same line in a gas, and put on an absolute scale by the measured Al 2p at 79.33 eV in Al(C₅H₇O₂)₃ (as given in Schaaf, Lawrence Berkeley Laboratory preprint LBL-4176, 1975, on an old scale that is probably about 0.2 eV low), O 1s at 539.9 eV in H₂O (as given in Huang, J. Chem. Theory Comput., 20, 7990, 2024) and Si 2p at 107.3 eV in SiH₄ (as given in Ozaki, arXiv:1607.05544, 2016). A shift uses no measured value. The valence edge of amorphous Al₂O₃ is its bulk's, at the layer's middle in the clean stack, in each functional's own bands, and a crystal's includes spin–orbit coupling. Its distance from this cell's last filled level is our DFT code's, with r²SCAN's for PBEsol. A measurement from the Fermi level is higher by that level's height over the edge. An IAO charge is an atom's charge in our DFT code's intrinsic atomic orbitals, in HSE06, without the hole. Atoms keep their numbers in the clean stack. A depth counts from the plane that divides two layers, which an interface's own atoms can lie on either side of. Interface 1 is amorphous Al₂O₃ under amorphous SiO₂. Interface 2 is amorphous Al₂O₃ over amorphous SiO₂. Added atoms follow the last. A change is an atom's binding energy with the defect, less its own in the clean stack. Places in Å count from the defect's centre, with z across the layers. In the model of the images the defect is three Gaussian charges of either sign, at that centre and 4 Å above and below it, which add up to its own and are fitted to the far atoms' levels. A size check is what a cell of twice the area, relaxed again, would add to a line's initial-state part, going by the potential at that atom in our DFT code's HSE06. The values don't include it.", "mean_lines_of_the_clean_stack": [{"line": "Al 2p", "layer": "amorphous Al₂O₃", "inner_atoms": 24, "of_which_a_hole_counts_in_the_mean": 3, "shift_eV": "the zero", "Al 2p binding energy from the valence edge of amorphous Al₂O₃, eV": {"HSE06": 72.06, "r²SCAN": 72.88, "PBEsol": 73.17}, "standard_deviation_of_their_initial_state_shifts_in_PBEsol_eV": 0.43, "slope_of_the_layer's_initial_state_shifts_along_z_in_PBEsol_eV_per_nm": -0.09, "part of the line that is screening by the other layers, in the continuum model, eV": 0.03}, {"line": "O 1s", "layer": "amorphous Al₂O₃", "inner_atoms": 36, "of_which_a_hole_counts_in_the_mean": 3, "shift_eV": "the zero", "O 1s binding energy from the valence edge of amorphous Al₂O₃, eV": {"HSE06": 528.57, "r²SCAN": 529.46, "PBEsol": 529.8}, "standard_deviation_of_their_initial_state_shifts_in_PBEsol_eV": 0.51, "slope_of_the_layer's_initial_state_shifts_along_z_in_PBEsol_eV_per_nm": -0.09, "part of the line that is screening by the other layers, in the continuum model, eV": 0.03}, {"line": "Si 2p", "layer": "amorphous SiO₂", "inner_atoms": 17, "of_which_a_hole_counts_in_the_mean": 3, "shift_eV": "the zero", "Si 2p binding energy from the valence edge of amorphous Al₂O₃, eV": {"HSE06": 100.19, "r²SCAN": 101.01, "PBEsol": 101.13}, "standard_deviation_of_their_initial_state_shifts_in_PBEsol_eV": 0.2, "slope_of_the_layer's_initial_state_shifts_along_z_in_PBEsol_eV_per_nm": -0.02, "part of the line that is screening by the other layers, in the continuum model, eV": -0.04}, {"line": "O 1s", "layer": "amorphous SiO₂", "inner_atoms": 33, "of_which_a_hole_counts_in_the_mean": 3, "shift_eV": {"HSE06": 0.68, "r²SCAN": 0.68, "PBEsol": 0.68}, "O 1s binding energy from the valence edge of amorphous Al₂O₃, eV": {"HSE06": 529.25, "r²SCAN": 530.14, "PBEsol": 530.48}, "standard_deviation_of_their_initial_state_shifts_in_PBEsol_eV": 0.16, "slope_of_the_layer's_initial_state_shifts_along_z_in_PBEsol_eV_per_nm": -0.02, "part of the line that is screening by the other layers, in the continuum model, eV": -0.04}], "the_same_atoms_in_the_clean_stack": [{"atom": "Al11", "place": "1.2 Å into the amorphous Al₂O₃ from interface 1", "bonds_angstrom": {"O57": 1.697, "O118": 1.788, "O60": 1.794, "O64": 1.804}, "iao_charge": 1.37, "Al 2p shift, eV": {"HSE06": 0.24, "r²SCAN": 0.23, "PBEsol": 0.23}, "parts_of_PBEsol's_shift_eV": {"initial_state": 0.09, "final_state": 0.14}}, {"atom": "O121", "place": "1.2 Å into the amorphous SiO₂ from interface 1", "bonds_angstrom": {"Si150": 1.59, "Al22": 1.768}, "bond_angles_degrees": [131], "iao_charge": -0.95, "O 1s shift, eV": {"HSE06": -0.79, "r²SCAN": -0.78, "PBEsol": -0.74}, "parts_of_PBEsol's_shift_eV": {"initial_state": -0.96, "final_state": 0.22}}, {"atom": "Si150", "place": "2.2 Å into the amorphous SiO₂ from interface 1", "bonds_angstrom": {"O121": 1.59, "O66": 1.597, "O85": 1.641, "O103": 1.649}, "iao_charge": 1.82, "Si 2p shift, eV": {"HSE06": -0.36, "r²SCAN": -0.36, "PBEsol": -0.35}, "parts_of_PBEsol's_shift_eV": {"initial_state": -0.22, "final_state": -0.13}}, {"atom": "O77", "place": "0.3 Å into the amorphous SiO₂ from interface 1", "bonds_angstrom": {"Si148": 1.645, "Al22": 1.856, "Al8": 1.994}, "bond_angles_degrees": [95, 115, 139], "iao_charge": -0.9, "O 1s shift, eV": {"HSE06": 0.32, "r²SCAN": 0.32, "PBEsol": 0.31}, "parts_of_PBEsol's_shift_eV": {"initial_state": 0.14, "final_state": 0.17}}], "with_the_defect": [{"charge": "+2", "net_spin_moment_mu_B": 0, "place": "1.2 Å into the amorphous Al₂O₃ from interface 1", "new_bonds_angstrom": {"Al4–O196": 2.23, "Al8–O58": 1.92, "Al8–O218": 2.03, "Al11–O121": 1.89, "Al13–O178": 1.87}, "broken_bonds_angstrom": {"Al4–O178": 2.99, "Al8–O77": 4.0, "Al8–O116": 3.41, "Al23–O58": 2.54}, "atoms_with_a_hole": [{"atom": "Al11", "which": "1.9 Å from the defect's centre", "place": "0.9 Å into the amorphous Al₂O₃ from interface 1", "bonds_angstrom": {"O57": 1.68, "O60": 1.78, "O64": 1.845, "O121": 1.892}, "iao_charge": 1.38, "Al 2p shift, eV": {"HSE06": 2.07, "r²SCAN": 2.02, "PBEsol": 1.95}, "parts_of_PBEsol's_shift_eV": {"initial_state": 1.84, "final_state": 0.11}, "change_eV": {"HSE06": 1.83, "r²SCAN": 1.79, "PBEsol": 1.71}, "parts_of_PBEsol's_change_eV": {"initial_state": 1.75, "final_state": -0.04}, "size_check_eV": 0.09}, {"atom": "O121", "which": "1.7 Å from the defect's centre", "place": "0.4 Å into the amorphous SiO₂ from interface 1", "bonds_angstrom": {"Si150": 1.772, "Al11": 1.892, "Al22": 1.922}, "bond_angles_degrees": [116, 117, 125], "iao_charge": -0.86, "O 1s shift, eV": {"HSE06": 2.82, "r²SCAN": 2.78, "PBEsol": 2.64}, "parts_of_PBEsol's_shift_eV": {"initial_state": 2.73, "final_state": -0.09}, "change_eV": {"HSE06": 3.61, "r²SCAN": 3.55, "PBEsol": 3.38}, "parts_of_PBEsol's_change_eV": {"initial_state": 3.69, "final_state": -0.31}, "size_check_eV": 0.12}, {"atom": "Si150", "which": "3.3 Å from the defect's centre", "place": "2.0 Å into the amorphous SiO₂ from interface 1", "bonds_angstrom": {"O66": 1.588, "O103": 1.606, "O85": 1.635, "O121": 1.772}, "iao_charge": 1.83, "Si 2p shift, eV": {"HSE06": 2.03, "r²SCAN": 1.99, "PBEsol": 1.9}, "parts_of_PBEsol's_shift_eV": {"initial_state": 2.13, "final_state": -0.23}, "change_eV": {"HSE06": 2.39, "r²SCAN": 2.34, "PBEsol": 2.25}, "parts_of_PBEsol's_change_eV": {"initial_state": 2.35, "final_state": -0.1}, "size_check_eV": 0.05}, {"atom": "O77", "which": "2.7 Å from the defect's centre", "place": "0.4 Å into the amorphous SiO₂ from interface 1", "bonds_angstrom": {"Si148": 1.591, "Al22": 1.707}, "bond_angles_degrees": [119], "iao_charge": -0.96, "O 1s shift, eV": {"HSE06": 0.57, "r²SCAN": 0.55, "PBEsol": 0.52}, "parts_of_PBEsol's_shift_eV": {"initial_state": 0.16, "final_state": 0.36}, "change_eV": {"HSE06": 0.26, "r²SCAN": 0.23, "PBEsol": 0.22}, "parts_of_PBEsol's_change_eV": {"initial_state": 0.02, "final_state": 0.2}, "size_check_eV": 0.08}], "near_atoms_angstrom": {"O121": [-0.59, 0.13, 1.61], "Al11": [-1.18, 1.42, 0.37], "Al22": [-0.1, -1.68, 1.17], "O60": [-1.27, 1.27, -1.4], "Al32": [0.03, 0.47, -2.42], "O125": [1.72, 0.39, -1.85], "O179": [-0.24, -1.24, -2.27], "O64": [0.24, 2.6, 0.24], "O77": [1.52, -1.49, 1.65], "O129": [0.2, -2.8, -0.18], "O207": [2.53, 1.42, 0.96], "Si149": [1.38, 2.5, 1.45], "Al8": [2.82, 1.35, -0.86], "Si150": [-0.1, 0.7, 3.22], "O54": [-2.98, -1.32, 0.8], "Al47": [0.82, -2.69, -1.9], "O57": [-2.57, 2.1, 1.03]}, "PBEsol's initial-state changes of the near atoms' lines, with no hole, eV": {"O121 1s": 3.69, "Al11 2p": 1.75, "Al22 2p": 1.58, "O60 1s": 1.31, "Al32 2p": 0.93, "O125 1s": 1.18, "O179 1s": 0.85, "O64 1s": 1.81, "O77 1s": 0.02, "O129 1s": 1.18, "O207 1s": 1.91, "Si149 2p": 2.0, "Al8 2p": 1.14, "Si150 2p": 2.35, "O54 1s": 0.74, "Al47 2p": 0.62, "O57 1s": 1.07}}, {"charge": "0", "net_spin_moment_mu_B": 0, "place": "1.2 Å into the amorphous Al₂O₃ from interface 1", "atoms_with_a_hole": [{"atom": "Al11", "which": "1.6 Å from the defect's centre", "place": "1.1 Å into the amorphous Al₂O₃ from interface 1", "bonds_angstrom": {"O57": 1.731, "O60": 1.843, "O64": 1.881}, "bond_angles_degrees": [88, 104, 112], "iao_charge": 0.9, "Al 2p shift, eV": {"HSE06": -0.94, "r²SCAN": -1.0, "PBEsol": -0.81}, "parts_of_PBEsol's_shift_eV": {"initial_state": -0.27, "final_state": -0.54}, "change_eV": {"HSE06": -1.18, "r²SCAN": -1.22, "PBEsol": -1.05}, "parts_of_PBEsol's_change_eV": {"initial_state": -0.36, "final_state": -0.69}, "size_check_eV": -0.07}, {"atom": "O121", "which": "2.7 Å from the defect's centre", "place": "1.3 Å into the amorphous SiO₂ from interface 1", "bonds_angstrom": {"Si150": 1.589, "Al22": 1.776}, "bond_angles_degrees": [132], "iao_charge": -0.96, "O 1s shift, eV": {"HSE06": -1.13, "r²SCAN": -1.11, "PBEsol": -1.02}, "parts_of_PBEsol's_shift_eV": {"initial_state": -0.97, "final_state": -0.05}, "change_eV": {"HSE06": -0.34, "r²SCAN": -0.33, "PBEsol": -0.29}, "parts_of_PBEsol's_change_eV": {"initial_state": -0.01, "final_state": -0.28}, "size_check_eV": -0.05}, {"atom": "Si150", "which": "3.5 Å from the defect's centre", "place": "2.2 Å into the amorphous SiO₂ from interface 1", "bonds_angstrom": {"O121": 1.589, "O66": 1.597, "O85": 1.636, "O103": 1.649}, "iao_charge": 1.83, "Si 2p shift, eV": {"HSE06": -0.54, "r²SCAN": -0.53, "PBEsol": -0.5}, "parts_of_PBEsol's_shift_eV": {"initial_state": -0.28, "final_state": -0.22}, "change_eV": {"HSE06": -0.18, "r²SCAN": -0.17, "PBEsol": -0.15}, "parts_of_PBEsol's_change_eV": {"initial_state": -0.07, "final_state": -0.08}, "size_check_eV": -0.04}, {"atom": "O77", "which": "2.4 Å from the defect's centre", "place": "0.2 Å into the amorphous SiO₂ from interface 1", "bonds_angstrom": {"Si148": 1.663, "Al22": 1.897, "Al8": 1.922}, "bond_angles_degrees": [100, 116, 138], "iao_charge": -0.89, "O 1s shift, eV": {"HSE06": 0.33, "r²SCAN": 0.33, "PBEsol": 0.32}, "parts_of_PBEsol's_shift_eV": {"initial_state": 0.38, "final_state": -0.06}, "change_eV": {"HSE06": 0.01, "r²SCAN": 0.0, "PBEsol": 0.01}, "parts_of_PBEsol's_change_eV": {"initial_state": 0.23, "final_state": -0.22}, "size_check_eV": -0.01}], "near_atoms_angstrom": {"Al11": [-1.07, 1.21, 0.12], "Al22": [-0.33, -1.41, 1.05], "Al8": [2.1, -0.19, -0.02], "Al32": [0.06, 0.5, -2.38], "O77": [1.51, -1.25, 1.47], "O125": [1.71, 0.36, -1.75], "O60": [-1.28, 1.47, -1.69], "O64": [0.14, 2.65, 0.12], "O121": [-0.85, -0.49, 2.48], "O129": [0.18, -2.7, -0.25], "O179": [-0.23, -1.21, -2.5], "O207": [2.27, 1.36, 0.96], "Si149": [1.18, 2.47, 1.42], "O57": [-2.43, 1.81, 1.01], "O85": [0.29, 1.92, 2.63], "Al47": [0.71, -2.65, -1.94], "O116": [2.58, -1.82, -1.16], "Si150": [-0.1, 0.55, 3.42]}, "PBEsol's initial-state changes of the near atoms' lines, with no hole, eV": {"Al11 2p": -0.36, "Al22 2p": 0.06, "Al8 2p": 0.05, "Al32 2p": -0.05, "O77 1s": 0.23, "O125 1s": 0.31, "O60 1s": -0.09, "O64 1s": -0.23, "O121 1s": -0.01, "O129 1s": 0.08, "O179 1s": 0.08, "O207 1s": 0.02, "Si149 2p": -0.1, "O57 1s": -0.27, "O85 1s": -0.11, "Al47 2p": 0.05, "O116 1s": -0.02}}], "agreement_of_the_functionals_on_the_changes": {"margin": 0.1, "all methods": {"on_each_atom's_sign": {"agree": 7, "disagree": 0, "too_close_to_tell": 1}, "on_each_pair's_order": {"agree": 28, "disagree": 0}}, "r²SCAN against HSE06": {"on_each_atom's_sign": {"agree": 7, "disagree": 0, "too_close_to_tell": 1}, "on_each_pair's_order": {"agree": 28, "disagree": 0}, "mean_difference": -0.0263, "mean_absolute_difference_as_percent_of_the_mean_size": 2.6, "mean_absolute_difference_in_changes_between_atoms_as_percent_of_their_mean_size": 1.7}, "PBEsol against HSE06": {"on_each_atom's_sign": {"agree": 7, "disagree": 0, "too_close_to_tell": 1}, "on_each_pair's_order": {"agree": 28, "disagree": 0}, "mean_difference": -0.04, "mean_absolute_difference_as_percent_of_the_mean_size": 7.6, "mean_absolute_difference_in_changes_between_atoms_as_percent_of_their_mean_size": 7.4}}, "median minutes for one hole on 32 CPUs, with each functional starting from the last one's orbitals": {"PBEsol": 2.9, "r²SCAN": 3.2, "HSE06": 13.4}, "run_times": ["single points of the ground state in VASP, in PBEsol, then r²SCAN, then HSE06, 3 runs (234 to 235 atoms): 1,024 to 1,848 s each on 32 vCPUs (AMD EPYC).", "single points with a core hole in VASP, in PBEsol, then r²SCAN, then HSE06, 24 runs (234 to 235 atoms): 880 to 1,622 s each on 32 vCPUs (AMD EPYC, Intel Xeon)."]}